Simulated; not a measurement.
{"formula": "SrIrGe2", "space_group": "Cmcm", "property": "Bader charges", "method": {"name": "r²SCAN, with Bader's analysis of the density", "program": "our DFT code", "known_error": "In our tests on over 100 crystals, our DFT code's and VASP's mean charges of an element differed by 0.01 e in the median, and by about 0.3 e at most, in perchlorates, where our DFT code's match a calculation with all the electrons."}, "notes": ["Sites are numbered by element in the order of the structure's list, and are given only where an element's atoms differ by 0.05 e or more.", "A Bader charge is not an oxidation state: in a salt it's usually smaller, and in an alloy it also counts how the atoms share the space.", "Our own script averages the atoms' charges, and gives any maximum of the density on a bond between two like atoms of a non-metal or metalloid to those atoms.", "Electrons between the atoms, as in an electride, count as an atom's unless the density has a maximum there.", "The values leave out spin–orbit coupling."], "values": {"mean_charges_e": {"Sr": 1.4, "Ir": -1.2, "Ge": -0.1}, "charges_of_unlike_sites_e": {"Ge1": -0.5, "Ge2": 0.3}, "mean_basin_volumes_Å3": {"Sr": 18.4, "Ir": 24.7, "Ge": 21.0}}, "structure": {"cell": {"a": 4.543, "b": 17.437, "c": 4.3}, "sites": [["Sr", "4c", 0, 0.1063, 0.25], ["Ir", "4c", 0, 0.3187, 0.25], ["Ge", "4c", 0, 0.4577, 0.25], ["Ge", "4c", 0, 0.7521, 0.25]], "relaxed_in": "r²SCAN", "starting_structure": "a calculated one from the Alexandria database"}, "ground_state": {"method": "r²SCAN", "program": "our DFT code", "energy_above_hull_meV_per_atom": 10, "magnetic_order": "none"}, "run_times": {"this_property": ["Our DFT code, r²SCAN single point with Bader charges (8 atoms, 512 k-points): 30 s on 4 vCPUs (AMD EPYC)."]}}